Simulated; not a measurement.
{"formula": "Sc2TiCo5B2", "space_group": "P4/mbm", "property": "magnetic ground state among collinear orders", "method": {"name": "r²SCAN", "program": "dft", "known_error": "On metals of V to Ni other than oxides and halides in our tests, it told rightly whether a magnet has a net moment or is an antiferromagnet in 82 of 96, made strong magnets' net moments 14% too large on average, and gave moments to 13 of 22 that have no magnetic order. Its competing phases and elements may have used any of our builds. Put on one zero, their energies agreed within 0.13 meV per atom in nine of ten, but about one magnetic run in fifty ended in another state."}, "notes": ["The moments are spins alone, and a site's is that within a sphere whose radius is about 0.4 of its atom's shortest bond.", "A label such as Co1 counts that element's sites, in the structure's order.", "Moments that are too large can reverse the polarisation's sign, as they do in iron.", "r²SCAN puts the magnetic metals Cr, Fe and Co too low in energy beside many of their compounds, so one that has been made can seem unstable, most of all where that element is among its competing phases.", "In our tests r²SCAN made most magnetic metals' net moments too large, a few by over half. A weak moment can be several times too large, and even a large one may not be real."], "caution": "Some of these results are doubtful; see the notes after them.", "values": {"magnetic_order": "ferrimagnetic", "kind_of_order_is_decided_in_this_method": false, "net_moment_μB_per_formula_unit": 0.24, "magnetisation_T": 0.024, "site_moments_μB": {"Sc": [0.01, -0.05], "Co1": 0.5, "Co2": [0.62, -0.69]}, "spin_polarisation_at_fermi_level_percent": -1, "list_of_orders": [{"order": "spins opposed in half of the Co1–Co2 pairs at 2.50 Å, none of the Co2–Co2 pairs at 2.90 Å, none at 2.95 Å and none of the Co1–Co1 pairs at 6.21 Å", "energy_meV_per_magnetic_atom": -4.8}, {"order": "spins opposed in half of the Co1–Co2 pairs at 2.50 Å, none of the Co2–Co2 pairs at 2.90 Å, none at 2.95 Å and all of the Co1–Co1 pairs at 6.21 Å", "energy_meV_per_magnetic_atom": -4.7}, {"order": "the ground state's order (spins opposed in half of the Co1–Co2 pairs at 2.50 Å, half of the Co2–Co2 pairs at 2.90 Å, none at 2.95 Å and none of the Co1–Co1 pairs at 6.21 Å)", "energy_meV_per_magnetic_atom": -4.6}, {"order": "spins opposed in all of the Co1–Co2 pairs at 2.50 Å, all of the Co2–Co2 pairs at 2.90 Å, none at 2.95 Å and all of the Co1–Co1 pairs at 6.21 Å", "energy_meV_per_magnetic_atom": -0.1}, {"order": "spins opposed in all of the Co1–Co2 pairs at 2.50 Å, none of the Co2–Co2 pairs at 2.90 Å, none at 2.95 Å and none of the Co1–Co1 pairs at 6.21 Å", "energy_meV_per_magnetic_atom": 0}]}, "structure": {"cell": {"a": 8.77, "c": 2.964}, "sites": [["Sc", "4g", 0.1756, 0.6756, 0], ["Ti", "2a", 0, 0, 0], ["Co", "2c", 0, 0.5, 0.5], ["Co", "8j", 0.069, 0.2234, 0.5], ["B", "4g", 0.3804, 0.8804, 0]], "relaxed_in": "r²SCAN", "starting_structure": "a calculated one from the Alexandria database"}, "ground_state": {"method": "r²SCAN", "program": "dft", "energy_above_hull_meV_per_atom": 28}, "notes_on_the_results": {"notes": ["Another order lies about as low in the rougher runs, and the net moment is small, so the kind of order isn't decided.", "By their coarse meshes of k-points, the list's energies can be several meV off.", "The polarisation is averaged over about 0.1 eV, and is negative since it favours the minority spin.", "Spins are opposed in half of the Co1–Co2 pairs at 2.50 Å and in all of the Co2–Co2 pairs at 2.58 Å.", "This is the lowest state found from 78 collinear starts. The list's distances and energies, per Co, are from rougher runs with fewer k-points, on the structure relaxed from parallel spins. With the two compared states relaxed and with the full k-points, this state lies 4.8 meV per Co below the state that parallel spins led to. The order that is lowest in the list ends 0.4 meV per Co above this one. Some spins of a parallel start turned over by themselves, so there is no relaxed parallel state to compare with. The list leaves out further states, from −4.6 up."]}}